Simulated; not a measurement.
{"what": "The passage of one Cr atom through monolayer 1H-WSe₂ with a vacancy of one W and three of its Se neighbours (cut from the upper face).", "series": ["Metals through monolayer 1H-WSe₂ with a vacancy of one W and three of its Se neighbours (cut from the upper face) (the metal changes)", "Cr through openings in monolayer 1H-WSe₂ (the opening changes)"], "method": "Plane-wave PAW DFT in our DFT code, with a smooth cutoff about 480 eV, Gaussian smearing of 0.01 eV, a dipole correction and a search for lower electronic states at each minimum and top. Structures, and every value that names no other method, are from r²SCAN+rVV10 on Γ alone, at its own lattice constant. The values of HSE06+rVV10, rev-vdW-DF2, RPBE are single points at those structures, and not their own minima or saddles. HSE06's rVV10 has our DFT code's own fitted damping. RPBE has no dispersion. Each value under energies includes the change that r²SCAN+rVV10 gave on a Γ-centred 3×3 k-mesh. The periodic cell is neutral, with one guest, and the sheet free-standing, with no substrate, metal film or field. Energies are static, with no zero-point or thermal terms, and with collinear spin and no spin–orbit coupling.", "search": "The learned potential PET-MAD-S 1.6 proposed the structures: it dropped the atom on up to ten spots of each face (or of one, where they're alike) and put it at 16 random places in the sheet, all within 2.5 Å of the defect's middle, and relaxed 1 way through, of which 1 had its minima relaxed in DFT. The minima and tops given here were then relaxed in r²SCAN+rVV10, with every atom free and the cell fixed, the tops by a climbing elastic band. The atom was also dropped into the widest channel, and straight over the potential's best landing, in r²SCAN+rVV10 itself. The path is the lowest over all those hops, which may be joined through copies by symmetry. Hops that looked far lower than the highest weren't climbed. No path was tried on which the atom stays behind in place of one of the sheet's, so a lower route may exist. The landings and the path were chosen on the coarser k-mesh. In choosing the deepest minimum, one more within 0.15 eV of the lowest was also compared on the finer one.", "lab_check": "The barriers are unchecked, as we found no measured one for a metal's passage through a known opening. Against related measurements, mostly on supported sheets or bulk crystals, r²SCAN+rVV10 missed two of our marks. Taking a top under the free atom's energy plus 0.3 eV as passable, it gave 4 of 5 reported outcomes (3 of them inferred with DFT's help), but not the only one that was blocked, Au at bilayer silica. For K on graphene it gave a binding 46% (0.46 eV) stronger, and a height just over 7% lower, than those on graphite, against marks of 25% and 7%. It met our marks on 6 bond lengths in graphene's holes (1.2% off on average; 4 are EXAFS fits of N-doped carbon powders) and on adatoms' sites and magnetism (5 of 6 right, but not Co's site).", "known_errors": "The search can miss a lower path or minimum. A second one, with other random starts and twice the effort, moved 5 of 58 random cases' barriers by over 0.1 eV: one down by 0.4 eV (53%), and four up by 8 to 14%. Another learned potential led DFT to a barrier over 0.1 eV lower in 2 of 27 (by 4 to 5%), and to such a deeper minimum in 1 of 28 (by 7% of its binding). Cells about twice as large moved 10 barriers by 0.05 eV on average (1.5% of their mean, but 45% of the smallest), and their binding energies by up to 7%, though the cases that depend most on the k-mesh weren't among them. In 4 cases VASP, on the same structures, differed by up to 0.02 eV in the barrier (at most 8%) and up to 0.13 eV in the binding energy (29% of that one).", "definitions": "A minimum counts if the guest has pulled none of the sheet's atoms from its place and lies within 3.3 Å of the defect's axis, or else only where no other was found. A landing is the lowest such one that an atom dropped from that side relaxed into, which can lie within the sheet, or at which the proposed paths stopped at over 2.2 Å from the middle on that side, if the way from there has the same top. A barrier is the path's top over that landing, so it leaves out the energy to get away again afterwards. The binding energy is the free atom's and the empty sheet's, less that of the deepest minimum that counts, which needn't lie on the path. A height is over the sheet's middle plane, as that lies about the atom. The solid metal is antiferromagnetic bcc Cr.", "empty_sheet": {"cell": "W26Se51", "unstrained_lattice_constant_A": 3.299, "faces_are_alike": false, "widest_straight_channel_radius_to_the_nuclei_A": 1.76, "cell_moment_muB": {"r²SCAN+rVV10": 0.0, "HSE06+rVV10": 0.0, "rev-vdW-DF2": 0.0, "RPBE": 0.0}, "highest_filled_and_lowest_empty_level_from_the_upper_vacuum_eV": {"r²SCAN+rVV10": [-5.17, -4.31], "HSE06+rVV10": [-5.39, -4.2]}, "about": "This is the lowest form that was found from starts near the plain cut. One whose atoms have hopped to other sites could be lower.", "largest_move_as_the_opening_relaxed_A": 2.64, "rebuilt": "Its lowest form that was found, which is used here, has moved one Se from a height of -1.7 to 0.9 Å."}, "free_atom_moment_muB": {"r²SCAN+rVV10": 6.0, "HSE06+rVV10": 6.0, "rev-vdW-DF2": 6.0, "RPBE": 6.0}, "outcome": "In r²SCAN+rVV10 the opening holds the atom 3.3 eV more tightly than the perfect sheet does, so getting away costs more than passing.", "energies": {"barrier_from_above_eV": {"r²SCAN+rVV10": 0.14, "HSE06+rVV10": 0.1, "rev-vdW-DF2": 0.2, "RPBE": 0.17}, "barrier_from_below_eV": {"r²SCAN+rVV10": 0.01, "HSE06+rVV10": 0.0, "rev-vdW-DF2": 0.0, "RPBE": 0.0}, "binding_energy_eV": {"r²SCAN+rVV10": 4.2, "HSE06+rVV10": 3.78, "rev-vdW-DF2": 4.55, "RPBE": 4.02}, "top_over_the_free_atom_eV": {"r²SCAN+rVV10": -4.06, "HSE06+rVV10": -3.68, "rev-vdW-DF2": -4.35, "RPBE": -3.85}, "deepest_minimum_over_the_solid_metal_eV": {"r²SCAN+rVV10": -0.45}, "top_over_the_solid_metal_eV": {"r²SCAN+rVV10": -0.31}, "deepest_minimum_over_an_adatom_on_the_perfect_sheet_eV": {"r²SCAN+rVV10": -3.32, "HSE06+rVV10": -3.03, "rev-vdW-DF2": -3.66, "RPBE": -3.62}, "top_over_an_adatom_on_the_perfect_sheet_eV": {"r²SCAN+rVV10": -3.17, "HSE06+rVV10": -2.93, "rev-vdW-DF2": -3.46, "RPBE": -3.45}}, "agreement": {"barrier_from_above": "The 4 functionals span 0.10 eV (71% of r²SCAN+rVV10's value), and agree on the sign.", "binding_energy": "The 4 functionals span 0.77 eV (18% of r²SCAN+rVV10's value), and agree on the sign.", "top_over_the_free_atom": "The 4 functionals span 0.67 eV (17% of r²SCAN+rVV10's value), and agree on the sign."}, "landing_from_above": {"height_A": -0.06, "nearest_neighbours_A": {"Se": [2.42, 2.42, 2.46], "W": [2.89, 2.89]}, "guest_hirshfeld_moment_muB": 3.02, "guest_bader_charge_e": 0.86, "largest_move_of_a_sheet_atom_A": 0.54, "cell_moment_muB": {"r²SCAN+rVV10": 2.0, "HSE06+rVV10": 2.0, "rev-vdW-DF2": 2.0, "RPBE": 2.0}, "highest_filled_and_lowest_empty_level_from_the_upper_vacuum_eV": {"r²SCAN+rVV10": [-5.28, -4.88], "HSE06+rVV10": [-5.48, -4.86]}}, "landing_from_below": {"height_A": -0.35, "nearest_neighbours_A": {"Se": [2.42, 2.43, 2.46], "W": [2.91, 3.03, 3.16]}, "guest_hirshfeld_moment_muB": 3.14, "guest_bader_charge_e": 0.86, "largest_move_of_a_sheet_atom_A": 0.79, "cell_moment_muB": {"r²SCAN+rVV10": 2.0, "HSE06+rVV10": 2.0, "rev-vdW-DF2": 2.0, "RPBE": 2.0}, "highest_filled_and_lowest_empty_level_from_the_upper_vacuum_eV": {"r²SCAN+rVV10": [-5.27, -4.87], "HSE06+rVV10": [-5.45, -4.81]}}, "top_of_the_path": {"height_A": -0.28, "nearest_neighbours_A": {"Se": [2.41, 2.44, 2.47], "W": [2.95, 2.96, 3.14]}, "guest_hirshfeld_moment_muB": 3.17, "guest_bader_charge_e": 0.86, "largest_move_of_a_sheet_atom_A": 0.77, "cell_moment_muB": {"r²SCAN+rVV10": 2.0, "HSE06+rVV10": 2.0, "rev-vdW-DF2": 2.0, "RPBE": 2.0}, "highest_filled_and_lowest_empty_level_from_the_upper_vacuum_eV": {"r²SCAN+rVV10": [-5.26, -4.87], "HSE06+rVV10": [-5.48, -4.82]}, "energy_of_bending_the_sheet_alone_eV": 1.48}, "path": {"about": "From above to below, in r²SCAN+rVV10, without the finer mesh. Energies count from the landing from above, and the images' include the smearing's entropy.", "steps": [{"minimum_eV": 0.0, "height_A": -0.06, "nearest_neighbours_A": {"Se": [2.42, 2.42, 2.46], "W": [2.89, 2.89]}}, {"hop": "climbed", "top_eV": 0.15, "images_height_A": [-0.05, -0.08, -0.15, -0.28, -0.35], "images_eV": [0.0, 0.03, 0.09, 0.15, 0.14], "images_cell_moment_muB": [2.0, 2.0, 2.0, 2.0, 2.0]}, {"minimum_eV": 0.14, "height_A": -0.35, "nearest_neighbours_A": {"Se": [2.42, 2.43, 2.46], "W": [2.91, 3.03, 3.16]}}], "crosses_this_far_from_the_axis_A": 0.4}, "structures": {"about": "Cartesian positions in Å, from r²SCAN+rVV10, of the guest and of 24 of the sheet's atoms about its way.", "cell": [[14.846, 8.572, 0.0], [-14.846, 8.572, 0.0], [0.0, 0.0, 17.0]], "empty": ["W 3.30 0.01 -0.01", "Se 4.90 -0.91 1.67", "Se 4.91 -0.97 -1.68", "Se -3.05 1.76 1.53", "Se -3.29 1.90 -1.81", "Se 1.18 -0.68 0.91", "W -1.62 2.91 -0.21", "Se 0.07 1.68 -1.38", "Se -1.61 4.69 1.58", "Se -1.66 4.81 -1.79", "W 1.68 2.93 -0.11", "Se 3.20 1.92 1.63", "Se 3.30 1.84 -1.72", "Se 1.62 4.75 1.62", "Se 1.69 4.78 -1.76", "W -1.69 -2.92 -0.11", "Se -0.06 -3.73 1.63", "Se 0.05 -3.77 -1.72", "W 1.64 -2.86 -0.01", "Se 3.24 -3.79 1.67", "Se 3.29 -3.77 -1.68", "Se -4.87 -0.95 1.58", "W -3.34 -0.05 -0.21", "Se -1.42 -0.90 -1.38"], "landing_from_above": ["Cr -0.34 0.20 -0.10", "W 3.25 -0.04 0.05", "Se 4.90 -0.91 1.71", "Se 4.88 -0.97 -1.65", "Se -3.05 1.76 1.52", "Se -3.29 1.90 -1.80", "Se 1.33 -0.77 1.42", "W -1.55 2.82 -0.20", "Se 0.05 1.82 -1.84", "Se -1.59 4.64 1.56", "Se -1.66 4.76 -1.78", "W 1.55 2.83 -0.12", "Se 3.17 1.92 1.61", "Se 3.25 1.80 -1.68", "Se 1.58 4.69 1.59", "Se 1.67 4.74 -1.75", "W -1.68 -2.76 -0.12", "Se -0.08 -3.70 1.61", "Se 0.06 -3.72 -1.68", "W 1.67 -2.79 0.05", "Se 3.24 -3.79 1.71", "Se 3.28 -3.74 -1.65", "Se -4.82 -0.94 1.56", "W -3.21 -0.07 -0.20", "Se -1.55 -0.95 -1.84"], "landing_from_below": ["Cr 0.28 0.11 -0.29", "W 3.16 -0.05 0.03", "Se 4.87 -0.91 1.69", "Se 4.84 -0.96 -1.64", "Se -3.06 1.77 1.52", "Se -3.27 1.89 -1.79", "Se 1.39 -0.82 1.66", "W -1.55 2.81 -0.20", "Se 0.06 1.89 -1.91", "Se -1.58 4.64 1.55", "Se -1.66 4.76 -1.78", "W 1.58 2.84 -0.15", "Se 3.18 1.91 1.60", "Se 3.27 1.81 -1.70", "Se 1.61 4.69 1.57", "Se 1.68 4.75 -1.77", "W -1.70 -2.83 -0.13", "Se -0.07 -3.70 1.61", "Se 0.07 -3.73 -1.68", "W 1.64 -2.72 0.04", "Se 3.22 -3.77 1.69", "Se 3.26 -3.71 -1.64", "Se -4.84 -0.96 1.58", "W -3.25 -0.07 -0.18", "Se -1.48 -0.92 -1.67"], "top_of_the_path": ["Cr 0.23 0.22 -0.25", "W 3.16 -0.06 0.03", "Se 4.87 -0.91 1.69", "Se 4.84 -0.96 -1.64", "Se -3.05 1.76 1.51", "Se -3.27 1.89 -1.79", "Se 1.37 -0.82 1.65", "W -1.53 2.82 -0.21", "Se 0.06 1.92 -1.95", "Se -1.57 4.64 1.54", "Se -1.66 4.76 -1.79", "W 1.57 2.85 -0.16", "Se 3.17 1.91 1.59", "Se 3.27 1.81 -1.70", "Se 1.60 4.69 1.56", "Se 1.69 4.76 -1.78", "W -1.71 -2.83 -0.12", "Se -0.08 -3.70 1.62", "Se 0.08 -3.72 -1.67", "W 1.65 -2.73 0.05", "Se 3.23 -3.77 1.69", "Se 3.27 -3.71 -1.64", "Se -4.83 -0.96 1.58", "W -3.25 -0.08 -0.18", "Se -1.46 -0.93 -1.65"]}, "run_times": ["relaxation with r²SCAN+rVV10 in our DFT code (3 atoms): 8 s on 8 vCPUs (AMD EPYC).", "starting structures, relaxed by the learned potential PET-MAD-S 1.6 (77 atoms): 71 s on 4 vCPUs (AMD EPYC).", "r²SCAN+rVV10 relaxations in our DFT code, with searches for lower electronic states, 34 runs (77 to 78 atoms): 154 to 2,691 s each on 16 vCPUs (AMD EPYC, AMD EPYC 9755, Intel Xeon).", "a search for resting places and paths, by the learned potential PET-MAD-S 1.6 (78 atoms): 357 s on 8 vCPUs (AMD EPYC).", "r²SCAN+rVV10 climbing elastic band in our DFT code, with a search for lower electronic states at its top, 3 runs (78 atoms): 1,985 to 4,549 s each on 16 vCPUs (Intel Xeon).", "single points in our DFT code, with searches for lower electronic states, by r²SCAN+rVV10, rev-vdW-DF2, RPBE, 6 runs (1 to 78 atoms): 35 to 1,343 s each on 16 vCPUs (AMD EPYC, AMD EPYC 9755, Intel Xeon).", "HSE06+rVV10 single point in our DFT code, started from r²SCAN+rVV10's, with searches for lower electronic states, 3 runs (78 atoms): 2,847 to 5,263 s each on 16 vCPUs (Intel Xeon).", "single points in our DFT code, with searches for lower electronic states, by r²SCAN+rVV10 (77 atoms): 1,755 s on 16 vCPUs (Intel Xeon).", "HSE06+rVV10 single point in our DFT code, started from r²SCAN+rVV10's, with searches for lower electronic states, 2 runs (1 to 77 atoms): 17 to 69 s each on one H200.", "r²SCAN+rVV10 relaxation of the solid metal in our DFT code (2 atoms): 10 s on 8 vCPUs (AMD EPYC)."]}